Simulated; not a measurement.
{"formula": "Pb2YUS6", "space_group": "R3", "property": "band gap", "method": {"name": "HSE06, without phonons or spin–orbit coupling", "program": "dft", "known_error": "We have no test on such magnets, and in our tests on four magnetic dioxides of actinides HSE06 missed the measured gap by 0.3 eV on average."}, "notes": ["Whether the gap is direct is judged in the zone of the magnetic cell, which is twice as large as the crystal's primitive cell and folds its bands.", "Spin–orbit coupling, which is left out, splits a partly filled f shell, and may change this gap markedly.", "The remaining notes are on the crystal's structure and ground state.", "A partly filled 5f shell has several states in r²SCAN, and a calculation can end in one that is up to 0.1 eV per atom above the lowest, with another gap and another ranking of the magnetic orders.", "The ground state's moments on uranium are the spins alone, without the orbital moments that spin–orbit coupling brings. The real moments on uranium, and their order, may be quite different, or they may vanish.", "r²SCAN puts the filled 5f levels of uranium too high and the empty ones too low, so the real gap may be much wider than r²SCAN's.", "r²SCAN+rVV10 can choose the wrong magnetic order, or give one to a crystal that really has none."], "structure": {"cell": {"a": 7.153, "c": 17.985}, "sites": [["Pb", "3a", 0, 0, 0], ["Pb", "3a", 0, 0, 0.4968], ["Y", "3a", 0, 0, 0.2091], ["U", "3a", 0, 0, 0.7061], ["S", "9b", 0.0665, 0.3393, 0.7814], ["S", "9b", 0.069, 0.7121, 0.2829]], "relaxed_in": "r²SCAN+rVV10", "starting_structure": "a calculated one from the Alexandria database"}, "values": {"band_gap_eV": 2.18, "gap_type": "indirect", "least_direct_gap_eV": 2.35, "band_gap_with_spin_orbit_eV": null}, "ground_state": {"method": "r²SCAN+rVV10", "program": "dft", "energy_above_hull_meV_per_atom": 44, "band_gap_eV": 1.38, "band_gap_with_spin_orbit_eV": 1.14, "magnetic_order": "antiferromagnetic"}, "notes_on_the_results": {"notes": ["HSE06 with spin–orbit coupling isn't set up here for magnets. The change that the coupling makes in r²SCAN+rVV10 would leave a gap of 1.94 eV, but what it does to this partly filled shell there needn't hold in HSE06.", "The remaining notes are on the crystal's structure and ground state.", "The spins lie 7.2 Å or more apart and hardly couple, so they would be paramagnetic at all but the lowest temperatures."]}, "run_times": {"this_property": ["HSE06 single point with band energies (20 atoms, 16 k-points, bands at 2 k-points, spin-polarised): 5.7 min on 16 vCPUs (Intel Xeon).", "HSE06 single point with band energies (20 atoms, 16 k-points, bands at 2 k-points, spin-polarised): 4.8 min on 32 vCPUs (Intel Xeon).", "PBEsol+U single point, 2 runs (20 atoms, 4 k-points, spin-polarised): 16 s each on 4 vCPUs (Intel Xeon).", "PBEsol+U search for the lowest filling of the orbitals (20 atoms, 4 k-points, spin-polarised, light settings): 23 s on 4 vCPUs (Intel Xeon).", "Together these used 4.1 vCPU-hours."]}}